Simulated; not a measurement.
{"formula": "CaHg2CdF8", "space_group": "I-4m2", "property": "spin–orbit splittings at the band edges", "method": {"name": "r²SCAN with spin–orbit coupling", "program": "dft", "known_error": "In our tests on 11 semiconductors with no atom heavier than tellurium, r²SCAN's split-off energies were typically 5% under the measured ones (in Carrier and Wei, arXiv:cond-mat/0403409), while its gaps are usually too narrow, and its spin splittings have had only one test against measurement (Sakano et al., arXiv:1205.3005)."}, "notes": ["The bands, and so the gap, were made self-consistent with spin–orbit coupling, with no atom moved.", "The remaining notes are on the crystal's structure and ground state.", "The gap of a halide in r²SCAN is typically 25 to 35% too narrow, by our tests.", "With spin–orbit coupling a gap in r²SCAN is usually too narrow, so it needn't be nearer the real one than the gap without."], "structure": {"cell": {"a": 5.488, "c": 10.953}, "sites": [["Ca", "2a", 0, 0, 0], ["Hg", "2b", 0, 0, 0.5], ["Hg", "2c", 0, 0.5, 0.25], ["Cd", "2d", 0, 0.5, 0.75], ["F", "16j", 0.2424, 0.2507, 0.8747]], "relaxed_in": "r²SCAN", "starting_structure": "a calculated one from the Alexandria database"}, "values": {"r²SCAN_gap_without_the_coupling_eV": 2.69, "r²SCAN_gap_with_the_coupling_eV": 2.53, "valence_top_at": "Γ", "conduction_bottom_at": "Γ", "valence_spin_splitting_meV": 0, "valence_spin_splitting_coefficient_α_eV_Å": "under 0.05", "conduction_spin_splitting_meV": 0, "conduction_spin_splitting_coefficient_α_eV_Å": "under 0.05"}, "ground_state": {"method": "r²SCAN", "program": "dft", "energy_above_hull_meV_per_atom": 2, "magnetic_order": "none"}, "notes_on_the_results": {"notes": ["Without the coupling, neither edge is a threefold level that lies clear of the other bands, so no split-off energy is given.", "Spins at the valence edge: the band's two branches lie within 1 meV of each other. Near Γ they have no splitting that is linear in k, or one with a coefficient under 0.05 eV Å.", "Spins at the conduction edge: the band's two branches lie within 1 meV of each other. Near Γ they have no splitting that is linear in k, or one with a coefficient under 0.05 eV Å."]}, "run_times": {"this_property": ["r²SCAN+SOC single point with band energies (12 atoms, 75 k-points, with a search for the band edges over many further k-points): 45 s on 16 vCPUs (Intel Xeon)."]}}